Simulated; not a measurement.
{"formula": "Fe3Ga", "space_group": "Pm-3m", "property": "surface energy and work function", "of": {"face": "(1 1 0)", "termination": "half a plane of Fe, with FeGa at 1.29 Å beneath it as cut"}, "method": {"name": "r²SCAN on a slab", "program": "dft", "known_error": "In our r²SCAN tests on four faces of Fe and Ni, work functions were 0.25 to 1.0 eV too low, and Fe's mean surface energy matched measurement; other magnets' are untested."}, "notes": ["The slab was started in the crystal's magnetic order, and no other was tried at the face.", "The surface stress is rough: in our test on one face of a metal, it went from 0.8 to 1.9 N/m with the mesh and the thickness.", "The moments are sizes, for each element's outermost atoms, however deep those lie. Each is within a sphere whose radius is about 0.4 of its atom's shortest bond, so a change in that bond at the face changes the value by that alone.", "The cut leaves half of one plane on each side, and a face that ends in a whole plane can have very different values.", "The cut breaks 32.0 Fe–Fe (2.57 Å) and 32.0 Fe–Ga (2.57 Å) bonds per nm², for the two new faces together.", "The slab is bare and stoichiometric. A learned potential (PET-OMat) chose its cut and starting positions, from which r²SCAN relaxed it. A reconstruction may have been missed, and no other thickness was tried.", "The remaining notes are on the crystal's structure and ground state.", "r²SCAN can give a metal moments that are too large, or that the real one lacks, and can choose the wrong order."], "caution": "The crystal's structure or ground state is in some doubt; see the notes after the results.", "structure": {"cell": {"a": 3.642}, "sites": [["Fe", "3c", 0, 0.5, 0.5], ["Ga", "1a", 0, 0, 0]], "relaxed_in": "r²SCAN", "starting_structure": "a measured one from the Crystallography Open Database", "slab": {"atoms": 32, "thickness_A": 10.3, "surface_cell": {"a": 5.15, "b": 7.28, "gamma": 90.0}}}, "values": {"surface_energy_J_per_m2": 2.28, "work_function_eV": 4.13, "tensile_surface_stress_averaged_over_directions_N_per_m": 2.1, "outer_atoms_move_out_from_slab_middle_A": {"Fe": -0.19}, "moment_within_spheres_of_topmost_atoms_μB": {"Fe": 2.92}, "their_moment_within_spheres_in_the_crystal_μB": {"Fe": 2.6}}, "ground_state": {"method": "r²SCAN", "program": "dft", "energy_above_hull_meV_per_atom": 0, "magnetic_order": "ferromagnetic"}, "notes_on_the_results": {"notes": ["Another cut of this face gives 2.3 J/m², as the mean of its two sides.", "The remaining notes are on the crystal's structure and ground state.", "Only estimates put some other structures of this formula higher, so one may still be lower. They rest partly on a stored DFT result in the DFT code's r²SCAN, and partly on a structure that a learned potential relaxed, and DFT didn't."]}, "run_times": {"this_property": ["The learned potential PET-OMat, first guess at the structure, which DFT may not use (4 atoms): 10 s on 4 vCPUs (AMD EPYC).", "The learned potential PET-OMat, screening and relaxations of candidate slabs, 3 runs (at most 96 atoms): from 17 s (1 face) to 89 s (8 faces) on 16 vCPUs (Intel Xeon), summing to 2.3 min.", "r²SCAN relaxation in a fixed cell, 4 runs (spin-polarised, cell with vacuum): from 91 s (20 atoms, 49 k-points, 3 steps) to 11 min (32 atoms, 35 k-points, 5 steps) on 16 vCPUs (AMD EPYC), summing to 21 min.", "r²SCAN single point, 5 runs (spin-polarised): from 28 s (12 atoms, 225 k-points, cell with vacuum) to 5.4 min (32 atoms, 88 k-points, cell with vacuum) on 16 vCPUs, summing to 11 min.", "r²SCAN single point, 3 runs (4 atoms, spin-polarised): from 47 s (4,050 k-points) to 2.4 min (4,290 k-points) on 4 vCPUs (AMD EPYC), summing to 5.3 min.", "Together these used 9.6 vCPU-hours.", "These runs were for 4 cuts of its faces together."]}}